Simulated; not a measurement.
{"series": "H adatoms on free-standing monolayers", "what_changes": "the monolayer", "about": "These values are gathered from the members' own records, and the series may have further members that aren't given here. A pair of members is compared in the methods that have both. The methods disagree on it if two put it in opposite orders, each by more than any stated margin, and it's otherwise too close to tell if one is within that margin. Signs are counted likewise. A percentage is null where the mean size is within the margin. Agreement between methods doesn't show that they're right.", "quantities": [{"quantity": "adsorption energy, in eV", "methods_and_checks": ["Plane-wave PAW in the DFT code. Sites and paths were searched on a learned potential that was corrected to each member's first method, and were converged in every semilocal one, while any hybrid's values are single points. An adsorption energy is from the clean slab and the free atom, and is negative where the atom binds. Against 26 measured adsorption energies of metal atoms, nearly all on metals, r²SCAN+rVV10's median error is 26% (0.53 eV; always guessing the measured median gives 15%), and it binds too strongly in 21. That misses our mark of 10%."], "members": [{"member": "graphene", "r²SCAN+rVV10": -0.875, "rev-vdW-DF2": -0.962, "PBEsol": -0.938}, {"member": "monolayer 1T-HfSe₂", "note": "Its own record lists a doubt.", "r²SCAN+rVV10": -1.109, "rev-vdW-DF2": -1.361, "PBEsol": -1.435, "HSE06+D3(BJ)": -0.995}, {"member": "monolayer 1T-PtSe₂", "r²SCAN+rVV10": -1.347, "rev-vdW-DF2": -1.441, "PBEsol": -1.442, "HSE06+D3(BJ)": -1.29}, {"member": "monolayer 1T-PtS₂", "r²SCAN+rVV10": -1.521, "rev-vdW-DF2": -1.564, "PBEsol": -1.502, "HSE06+D3(BJ)": -1.527}, {"member": "monolayer 1T-SnS₂", "note": "Its own record lists a doubt.", "r²SCAN+rVV10": -1.398, "rev-vdW-DF2": -1.78, "PBEsol": -1.703, "HSE06+D3(BJ)": -1.211}, {"member": "monolayer 1T-ZrS₂", "note": "Its own record lists a doubt.", "r²SCAN+rVV10": -1.546, "rev-vdW-DF2": -1.761, "PBEsol": -1.824, "HSE06+D3(BJ)": -1.386}, {"member": "monolayer MoSe₂", "note": "Its own record lists a doubt.", "r²SCAN+rVV10": -1.056, "rev-vdW-DF2": -1.128, "PBEsol": -1.119, "HSE06+D3(BJ)": -1.098}, {"member": "monolayer MoS₂", "note": "Its own record lists a doubt.", "r²SCAN+rVV10": -0.756, "rev-vdW-DF2": -0.797, "PBEsol": -0.786, "HSE06+D3(BJ)": -0.755}, {"member": "monolayer MoTe₂", "note": "Its own record lists a doubt.", "r²SCAN+rVV10": -1.489, "rev-vdW-DF2": -1.622, "PBEsol": -1.641, "HSE06+D3(BJ)": -1.496}, {"member": "monolayer WSe₂", "note": "Its own record lists a doubt.", "r²SCAN+rVV10": -0.928, "rev-vdW-DF2": -1.03, "PBEsol": -1.012, "HSE06+D3(BJ)": -0.918}, {"member": "monolayer WS₂", "r²SCAN+rVV10": -0.458, "rev-vdW-DF2": -0.55, "PBEsol": -0.556, "HSE06+D3(BJ)": -0.407}, {"member": "monolayer h-BN", "r²SCAN+rVV10": -0.07, "rev-vdW-DF2": -0.154, "PBEsol": -0.121, "HSE06+D3(BJ)": -0.026}], "agreement": {"margin": 0.02, "all methods": {"on_each_member's_sign": {"agree": 12, "disagree": 0}, "on_each_pair's_order": {"agree": 57, "disagree": 7, "too_close_to_tell": 2}}, "rev-vdW-DF2 against r²SCAN+rVV10": {"on_each_member's_sign": {"agree": 12, "disagree": 0}, "on_each_pair's_order": {"agree": 62, "disagree": 3, "too_close_to_tell": 1}, "mean_difference": -0.133, "mean_absolute_difference_as_percent_of_the_mean_size": 12.7, "mean_absolute_difference_in_changes_between_members_as_percent_of_their_mean_size": 19.9}, "PBEsol against r²SCAN+rVV10": {"on_each_member's_sign": {"agree": 12, "disagree": 0}, "on_each_pair's_order": {"agree": 62, "disagree": 3, "too_close_to_tell": 1}, "mean_difference": -0.127, "mean_absolute_difference_as_percent_of_the_mean_size": 12.5, "mean_absolute_difference_in_changes_between_members_as_percent_of_their_mean_size": 24.2}, "HSE06+D3(BJ) against r²SCAN+rVV10": {"on_each_member's_sign": {"agree": 11, "disagree": 0}, "on_each_pair's_order": {"agree": 51, "disagree": 4}, "mean_difference": 0.0517, "mean_absolute_difference_as_percent_of_the_mean_size": 5.8, "mean_absolute_difference_in_changes_between_members_as_percent_of_their_mean_size": 15.4}}}, {"quantity": "barrier for hopping, in the easiest direction, in eV", "methods_and_checks": ["Plane-wave PAW in the DFT code. Sites and paths were searched on a learned potential that was corrected to each member's first method, and were converged in every semilocal one, while any hybrid's values are single points. A barrier for hopping is the highest saddle on the lowest route that was found from the adatom's lowest site to a copy of it, less that site's energy. On flat faces, mostly of metals, r²SCAN+rVV10's barriers have a median error of 26% against 87 measurements, which misses our mark of 20%. Only 9 of them weren't on metals."], "members": [{"member": "monolayer 1T-HfSe₂", "note": "Its own record lists a doubt.", "r²SCAN+rVV10": 0.252, "rev-vdW-DF2": 0.204, "PBEsol": 0.171, "HSE06": 0.284}, {"member": "monolayer 1T-PtSe₂", "r²SCAN+rVV10": 0.549, "rev-vdW-DF2": 0.514, "PBEsol": 0.589, "HSE06": 0.58}, {"member": "monolayer 1T-PtS₂", "r²SCAN+rVV10": 0.732, "rev-vdW-DF2": 0.593, "PBEsol": 0.473, "HSE06": 0.931}, {"member": "monolayer 1T-SnS₂", "note": "Its own record lists a doubt.", "r²SCAN+rVV10": 0.414, "rev-vdW-DF2": 0.418, "PBEsol": 0.286, "HSE06": 0.44}, {"member": "monolayer 1T-ZrS₂", "note": "Its own record lists a doubt.", "r²SCAN+rVV10": 0.623, "rev-vdW-DF2": 0.565, "PBEsol": 0.418, "HSE06": 0.695}, {"member": "monolayer MoSe₂", "note": "Its own record lists a doubt.", "r²SCAN+rVV10": 1.099, "rev-vdW-DF2": 1.072, "PBEsol": 1.03, "HSE06": 1.094}, {"member": "monolayer MoS₂", "note": "Its own record lists a doubt.", "r²SCAN+rVV10": 0.4, "rev-vdW-DF2": 0.322, "PBEsol": 0.225, "HSE06": 0.533}, {"member": "monolayer MoTe₂", "note": "Its own record lists a doubt.", "r²SCAN+rVV10": 1.051, "rev-vdW-DF2": 1.122, "PBEsol": 1.141, "HSE06": 0.951}, {"member": "monolayer WSe₂", "note": "Its own record lists a doubt.", "r²SCAN+rVV10": 1.367, "rev-vdW-DF2": 1.301, "PBEsol": 1.241, "HSE06": 1.385}, {"member": "monolayer WS₂", "r²SCAN+rVV10": 0.324, "rev-vdW-DF2": 0.274, "PBEsol": 0.233, "HSE06": 0.41}, {"member": "monolayer h-BN", "r²SCAN+rVV10": 0.0, "rev-vdW-DF2": 0.116, "PBEsol": 0.133}], "agreement": {"margin": 0.02, "all methods": {"on_each_member's_sign": {"agree": 10, "disagree": 0, "too_close_to_tell": 1}, "on_each_pair's_order": {"agree": 49, "disagree": 4, "too_close_to_tell": 2}}, "rev-vdW-DF2 against r²SCAN+rVV10": {"on_each_member's_sign": {"agree": 10, "disagree": 0, "too_close_to_tell": 1}, "on_each_pair's_order": {"agree": 53, "disagree": 1, "too_close_to_tell": 1}, "mean_difference": -0.0282, "mean_absolute_difference_as_percent_of_the_mean_size": 10.2, "mean_absolute_difference_in_changes_between_members_as_percent_of_their_mean_size": 16.3}, "PBEsol against r²SCAN+rVV10": {"on_each_member's_sign": {"agree": 10, "disagree": 0, "too_close_to_tell": 1}, "on_each_pair's_order": {"agree": 50, "disagree": 3, "too_close_to_tell": 2}, "mean_difference": -0.0792, "mean_absolute_difference_as_percent_of_the_mean_size": 20.5, "mean_absolute_difference_in_changes_between_members_as_percent_of_their_mean_size": 29.7}, "HSE06 against r²SCAN+rVV10": {"on_each_member's_sign": {"agree": 10, "disagree": 0}, "on_each_pair's_order": {"agree": 43, "disagree": 0, "too_close_to_tell": 2}, "mean_difference": 0.0492, "mean_absolute_difference_as_percent_of_the_mean_size": 10.3, "mean_absolute_difference_in_changes_between_members_as_percent_of_their_mean_size": 20.9}}}]}